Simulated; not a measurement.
{"formula": "C9H4Ag2N2O3", "space_group": "C2/c", "property": "relaxed structure and formation energy", "method": {"name": "r²SCAN+rVV10", "program": "dft", "known_error": "On molecular and organic crystals with hydrogen in our tests, none with a Hubbard U, it put 14 formation energies 0.1 eV per atom below their measured enthalpies, and made volumes 5% too small, on average. Its competing phases and elements may have used any of our builds. Put on one zero, their energies agreed within 0.13 meV per atom in nine of ten, but about one magnetic run in fifty ended in another state."}, "notes": ["The hull is built from a list of measured and predicted phases of these elements, in the same method. Most of those were relaxed by a learned potential and then loosely by DFT, which in a few left the potential's cell as it was.", "In our tests the cohesive energies of 22 transition metals missed by 0.4 eV per atom on average, and a compound carries its elements' errors in proportion.", "The formation energy leaves out zero-point energy, which matters with so much hydrogen.", "An organic compound can lie far above the hull and still keep, since its bonds change only over high barriers.", "The groups are judged by their atoms' distances, and leave out bonds to metals.", "A label such as Ag1 counts that element's sites, in the structure's order.", "The formation energy is relative to fcc Ag, graphite, O₂ molecules, N₂ molecules and H₂ molecules.", "Our list of phases has no other structure of this formula, so none was compared.", "r²SCAN+rVV10 puts Cu's and Ag's filled d levels too high, so such a compound's gap is typically 0.6 to 1.1 eV too narrow, and can close."], "caution": "Some of these results are doubtful; see the notes after them.", "structure": {"cell": {"a": 13.42, "b": 22.439, "c": 7.23, "beta": 112.33}, "sites": [["Ag", "4a", 0, 0, 0], ["Ag", "4e", 0, 0.1034, 0.25], ["Ag", "8f", 0.1731, 0.0378, 0.8471], ["C", "8f", 0.0251, 0.3793, 0.5117], ["C", "8f", 0.0368, 0.318, 0.5484], ["C", "8f", 0.0718, 0.4083, 0.0051], ["C", "8f", 0.109, 0.4137, 0.4988], ["C", "8f", 0.1352, 0.2916, 0.5782], ["C", "8f", 0.1392, 0.047, 0.5171], ["C", "8f", 0.2079, 0.079, 0.4893], ["C", "8f", 0.2072, 0.3864, 0.5262], ["C", "8f", 0.2199, 0.325, 0.5687], ["O", "8f", 0.0448, 0.1878, 0.077], ["O", "8f", 0.1148, 0.1054, 0.0288], ["O", "8f", 0.1244, 0.1854, 0.865], ["N", "8f", 0.0947, 0.1608, 0.9867], ["N", "8f", 0.1484, 0.4333, 0.0109], ["H", "8f", 0.0291, 0.2913, 0.9452], ["H", "8f", 0.099, 0.4611, 0.4702], ["H", "8f", 0.1448, 0.2445, 0.6128], ["H", "8f", 0.2025, 0.1953, 0.4028]], "relaxed_in": "r²SCAN+rVV10", "before_relaxation": {"source": "a measured one from the Crystallography Open Database", "space_group": "C2/c", "cell": {"a": 13.43, "b": 23.161, "c": 6.996, "beta": 106.07}, "sites": [["Ag", "4a", 0, 0, 0], ["Ag", "4e", 0, 0.109, 0.25], ["Ag", "8f", 0.1758, 0.043, 0.8349], ["C", "8f", 0.0252, 0.3816, 0.5103], ["C", "8f", 0.0357, 0.3229, 0.5379], ["C", "8f", 0.0741, 0.409, 0.013], ["C", "8f", 0.1097, 0.416, 0.5085], ["C", "8f", 0.1316, 0.2984, 0.5688], ["C", "8f", 0.1339, 0.044, 0.4829], ["C", "8f", 0.2064, 0.074, 0.4738], ["C", "8f", 0.2061, 0.391, 0.5341], ["C", "8f", 0.2172, 0.3318, 0.5661], ["O", "8f", 0.0652, 0.1964, 0.0562], ["O", "8f", 0.1057, 0.1123, 0.0077], ["O", "8f", 0.148, 0.1755, 0.8349], ["N", "8f", 0.1054, 0.1624, 0.961], ["N", "8f", 0.15, 0.4319, 0.0291], ["H", "8f", 0.0216, 0.3, 0.9644], ["H", "8f", 0.1015, 0.4557, 0.4901], ["H", "8f", 0.1396, 0.259, 0.5921], ["H", "8f", 0.2182, 0.1854, 0.4145]]}}, "values": {"formation_energy_eV_per_atom": 0.134, "energy_above_hull_meV_per_atom": 589, "cohesive_energy_eV_per_atom": 5.03, "band_gap_eV": 1.75, "gap_is_direct": true, "least_direct_gap_eV": 1.75, "density_g_per_cm3": 2.66, "volume_Å3_per_atom": 12.59, "magnetic_order": "none", "covalent_groups_of_non_metals_per_formula_unit": {"C9H4N": 1, "NO3": 1}, "dimensions_of_bonding": 2, "is_polar": false, "nearest_neighbours_Å": {"C–H": 1.08, "C–N": 1.16, "O–N": 1.23, "C–C": 1.24, "Ag–C": 2.11}, "neighbours": {"Ag1": "2 C at 2.11 Å (180° apart), 2 O at 2.79 Å and 6 Ag (2 at 2.83, 2 at 2.94 and 2 at 3.05 Å)", "Ag2": "4 C (2 at 2.47 and 2 at 2.72 Å), 4 O (2 at 2.47 and 2 at 2.61 Å) and 2 Ag at 2.94 Å", "Ag3": "4 C (2 at 2.26 to 2.40 and 2 at 2.79 to 2.95 Å), 1 N at 2.31 Å, 1 O at 2.33 Å and 2 Ag at 2.83 and 3.05 Å [1 more C at 3.40 Å]", "C1 and C8": "3 C at 1.40 to 1.42 Å", "C2, C4, C5 and C9": "1 H at 1.08 Å and 2 C at 1.39 to 1.41 Å (C–C–C 119 to 121°)", "C3": "1 N at 1.16 Å and 1 C at 1.42 Å (N–C–C 177°)", "C6": "1 C at 1.24 Å and 4 Ag at 2.11 to 2.47 Å", "C7": "2 C at 1.24 and 1.42 Å (175° apart) and 2 Ag at 2.72 and 2.79 Å", "O1": "1 N at 1.26 Å and 1 Ag at 2.47 Å (N–O–Ag 100°)", "O2": "1 N at 1.29 Å and 3 Ag (1 at 2.33, 1 at 2.61 and 1 at 2.79 Å)", "O3": "1 N at 1.23 Å", "N1": "3 O (1 at 1.23, 1 at 1.26 and 1 at 1.29 Å)", "N2": "1 C at 1.16 Å and 1 Ag at 2.31 Å (C–N–Ag 155°)", "H1, H2, H3 and H4": "1 C at 1.08 Å"}, "lowest_mixture_of_other_formulas": [{"formula": "C", "share_of_atoms": 0.35}, {"formula": "C3H3O3N3", "space_group": "C2/c", "share_of_atoms": 0.3, "formation_energy_eV_per_atom": -0.711, "structure_is_from": "the Materials Project"}, {"formula": "NH4HCO3", "space_group": "Pccn", "share_of_atoms": 0.25, "formation_energy_eV_per_atom": -0.965, "structure_is_from": "the Materials Project"}, {"formula": "Ag", "share_of_atoms": 0.1}], "energy_above_that_mixture_meV_per_atom": 589}, "measured": ["Measured at an unlisted temperature: a = 13.430 Å, b = 23.161 Å, c = 6.996 Å and β = 106.07° (Inorganica Chimica Acta 403, 110, 2013; COD 1517612). The relaxed volume is 3.7% smaller. In the measured cell, the relaxed fractional coordinates put the farthest atom 0.48 Å from its measured place. One Ag atom's 4 nearest C in the measured crystal lie at a mean of 2.73 Å, and in the relaxed one the same atoms lie at a mean of 2.59 Å. One C atom's nearest N in the measured crystal lies at 1.13 Å, and in the relaxed one those two lie 1.16 Å apart. Either the calculation or the measurement may be at fault, since published coordinates are often much less sure than the cell."], "notes_on_the_results": {"notes": ["DFT reaches this structure both by itself and after a learned potential has taken the relaxation's first steps. No distortion of lower symmetry was looked for, except any that an order of spins or orbitals brings, so the crystal may be unstable against one.", "The crystal's relaxation moved far from the starting structure.", "Through its 2 O, Ag1 shares corners with 4 Ag (Ag–O–Ag 66 to 73°) and 2 N. Through its 4 O, Ag2 shares edges with 2 N, and corners with 4 Ag (Ag–O–Ag 66 to 138°). Through its 1 O, Ag3 shares corners with 2 Ag (Ag–O–Ag 73 to 138°) and 1 N. Through its 3 O, N1 shares an edge with 1 Ag, and corners with 2 Ag. That count leaves out C.", "The strongest bonds, judged by their lengths, form layers, and the shortest contact between those is H–H at 2.24 Å. Between atoms other than H it is C–O at 3.13 Å.", "No moments survive from a start with parallel spins.", "The band gap is direct, at Γ. The conduction bands are as low at the zone-boundary point k = (0, 1, 0), to within 0.01 eV. Here k is in the reciprocal axes of the conventional cell."]}, "run_times": {"relaxation_and_ground_state": ["The learned potential PET-MAD, first guess at the structure, which DFT may not use (80 atoms): 44 s on 4 vCPUs (AMD EPYC).", "r²SCAN+rVV10 single point, 2 runs (80 atoms, spin-polarised): 29 s (9 k-points) and 34 s (10 k-points) on 16 vCPUs (Intel Xeon).", "r²SCAN+rVV10 relaxation, 5 runs (80 atoms): from 24 s (45 k-points, 2 steps) to 52 s (9 k-points, 13 steps) on 16 vCPUs, summing to 3.0 min.", "r²SCAN+rVV10 single point with band energies, 2 runs (80 atoms, 12 k-points): 49 s (bands at 20 k-points) and 82 s (bands at 51 k-points) on 16 vCPUs (Intel Xeon).", "Together these used 1.7 vCPU-hours."]}}